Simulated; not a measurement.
{"step": "MoO2Cl2* + H* → MoO2Cl* + HCl*", "face": "Mo(321)", "about": "Part of a network of reactions for the thermal atomic layer deposition of Mo on itself. The slab was cut from the crystal at rev-vdW-DF2's lattice (a = 3.149 Å), and is 8.2 Å thick, with its lowest 45% of atoms held. It has narrow (110) terraces, between close-packed steps. In rev-vdW-DF2's tests of this slab with Cl, CO and an adatom, a finer k-mesh than the energies' moved an energy of adsorption by up to 0.02 eV (0.9%), a wider cell (where the site was the same) by 0.010 eV (0.5%), and more held layers by 0.007 eV (0.4%), where the percentages are of those energies' mean size.", "method": "Plane-wave PAW DFT in our DFT code. rev-vdW-DF2 made the structures and vibrations, from starts that learned potentials proposed, and r²SCAN+rVV10, optB88-vdW and RPBE are single points on those structures. optB88-vdW is close kin to rev-vdW-DF2, so their agreement shows little, and RPBE has no dispersion, so it binds large fragments too weakly. A star marks what is adsorbed. Each fragment is alone in its cell on a clean face, where a film that grows is crowded and rough. Energies are electronic, with no zero-point energy unless they say so. The slab is Mo66, with its lowest 30 atoms held, in a cell of 1.11 nm² by 25 Å, with a dipole correction. Its k-mesh is 2×2 shifted for structures and 3×3 for energies, which are extrapolated from a Gaussian smearing of 0.2 eV. Each energy had a search for lower electronic states. rev-vdW-DF2's also tested for a magnet, and the other methods have spin only where it found one. Wavenumbers are with the slab held still, so by the reduced mass the stretch of a bond to one of its atoms is too low, by up to about half where that atom is much the lighter. Reactants and products are each at their lowest found, and apart, from runs that aren't among those timed here. For a metal complex that any cycle doses, a whole silane, H2, O2, O3 and N2O, that is only among the forms in which it lands from the gas. Atoms count as bonded within 1.22 times the sum of their covalent radii plus 0.1 Å, and hollows of different stacking aren't told apart.", "search": "The learned potential PET-MAD began 36 scans and 80 guesses with the bonds half made, and refined the lowest. DFT tried 1 of the lowest paths, and a lower one may exist. Moves between sites and conformers are taken to be faster than the step. One calculator jumped between all these structures, which is the likely cause of any warning on its trajectory's energy.", "known_errors": ["Against 15 barriers of small molecules on Ru, Rh, Ir and NiAl, derived from measurements (three are those of functionals that match molecular beams, one of them RPBE), the mean absolute error was 0.41 eV (46% of the mean size) in rev-vdW-DF2, 0.50 (55%) in r²SCAN+rVV10, 0.35 (39%) in optB88-vdW and 0.16 (18%) in RPBE. On average rev-vdW-DF2 put the 7 from the gas 0.56 eV (77%) too low, the 5 splittings on the surface 0.29 eV (31%) too low and the 3 recombinations 0.28 eV (22%) too high. In rev-vdW-DF2, 29 differences between them of over 0.2 eV (0.87 on average) were 58% off, and 86% had the right sign. So rev-vdW-DF2 missed our pass mark (0.2 eV and 25%, with differences under 50% off and 85% right in sign). RPBE met it. Trends between faces are barely tested. No measured case had a halogen, a precursor or a large ligand, or was on Mo or a silicide.", "In all 26 whole reactions that were checked against tabulated enthalpies (of metal halides, carbonyls and RuO₄), all four methods put the way from the gaseous precursor to the film too far uphill, by a mean 1.6 to 1.9 eV a molecule (47% to 57% of the mean size). Their spread doesn't show this error, and how it's shared among the steps is unknown.", "A random 162 steps were searched again on PET-MAD alone, about three times as hard and from another seed. In rev-vdW-DF2 its top was over 0.1 eV lower (about 14% of a typical barrier) in 24, and that much higher in 11. Only 10 of the lower ones were converged saddles that lead to the products, and those were at most 0.5 eV lower.", "As a test of the program alone, VASP made r²SCAN+rVV10 single points on the same structures for 1099 steps of smaller fragments without spin. Its barriers differed from our DFT code's by a mean 0.004 eV (0.6% of their mean size), and by at most 0.03."], "outcome": "On the lowest proposed path DFT couldn't converge this step's saddle, so the barrier is only an estimate, which may be too high or too low. The top is no stationary point: DFT relaxed it with its reacting coordinates held where PET-MAD's path was highest, and with springs on any other bond within the adsorbate that was about to part. ", "reaction_energy_eV": {"rev-vdW-DF2": 2.11, "r²SCAN+rVV10": 2.34, "optB88-vdW": 2.13, "RPBE": 2.05, "range": "0.29 eV, 13% of their mean size (0.23 eV without RPBE)", "signs": "agree"}, "in_rev-vdW-DF2": {"apart": {"MoO2Cl2*": "Mo to 6 Mo; Cl to 1 Mo; Cl to 2 Mo; O to 2 Mo (×2)", "H*": "H to 2 Mo", "MoO2Cl*": "Mo to 6 Mo; Cl to 1 Mo; O to 3 Mo; O to 2 Mo", "HCl*": "Cl to 2 Mo"}, "at_the_top": {"bonds_to_the_slab_Å": {"Mo1–Mo(s)": [2.47, 2.66, 2.71, 2.87, 3.08, 3.09], "Cl2–Mo(s)": [2.6], "Cl3–Mo(s)": [2.52], "O4–Mo(s)": [2.06, 2.16, 2.21], "O5–Mo(s)": [2.08, 2.11, 2.19]}, "own_bonds_Å": {"Mo1–Cl3": 2.43, "Mo1–O4": 2.12, "Mo1–O5": 2.41, "Cl2–H6": 1.35}, "bader_charge_e": -2.4, "bader_charges_e": {"Mo1": 0.67, "Cl2": -0.39, "Cl3": -0.6, "O4": -1.11, "O5": -1.11, "H6": 0.14}, "work_function_eV": {"clean": 4.45, "with_it": 4.5}, "d_band_centre_of_the_bonded_atoms_when_clean_eV": -0.19, "largest_move_of_a_slab_atom_Å": 0.12, "wavenumbers_cm-1": "476i 371i 57 65 107 113 126 136 165 188 201 287 299 335 367 444 481 1829", "structure_Å": "Mo1 0.00 0.00 0.74; Cl2 0.17 -3.94 2.54; Cl3 -1.91 0.66 2.08; O4 1.93 -0.79 0.36; O5 1.25 2.06 0.85; H6 -0.73 -4.15 1.55; Mo(s) 1.01 -1.63 -1.40; Mo(s) -0.99 0.34 -1.50; Mo(s) -0.08 2.75 -0.63; Mo(s) 2.01 0.94 -0.73; Mo(s) -2.98 -0.47 0.09; Mo(s) -1.09 -2.38 0.03; Mo(s) 0.96 -4.29 0.09; Mo(s) 3.89 -1.02 -0.63; Mo(s) 2.91 3.24 0.04"}}, "run_times": ["a search for a fragment's poses with the learned potential PET-MAD (71 atoms): 1,228 s on 16 vCPUs (AMD EPYC).", "a search for a step's saddles with the learned potential PET-MAD (72 atoms): 976 s on 16 vCPUs (AMD EPYC).", "rev-vdW-DF2 search for a saddle and its ends in our DFT code, with the learned potential PET-MAD choosing the steps (72 atoms): 718 s on 16 vCPUs (AMD EPYC).", "rev-vdW-DF2 relaxation of a slab in our DFT code (66 atoms): 29 s on 16 vCPUs (AMD EPYC).", "rev-vdW-DF2 single point on a slab in our DFT code, with a search for lower electronic states, 3 runs (66 to 72 atoms): 16 to 411 s each on 16 vCPUs (AMD EPYC).", "r²SCAN+rVV10 single point on a slab in our DFT code, with a search for lower electronic states, 2 runs (66 to 72 atoms): 117 to 214 s each on 16 vCPUs (AMD EPYC).", "optB88-vdW single point on a slab in our DFT code, with a search for lower electronic states, 2 runs (66 to 72 atoms): 36 to 61 s each on 16 vCPUs (AMD EPYC).", "RPBE single point on a slab in our DFT code, with a search for lower electronic states, 2 runs (66 to 72 atoms): 34 to 57 s each on 16 vCPUs (AMD EPYC).", "rev-vdW-DF2 force constants of an adsorbate by finite differences in our DFT code (72 atoms): 846 s on 16 vCPUs (AMD EPYC)."]}